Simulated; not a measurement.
{"step": "HCO* → CH* + O*", "face": "Ru(10-15)", "about": "Part of a network of reactions for the thermal atomic layer deposition of Ru on itself. The slab was cut from the crystal at rev-vdW-DF2's lattice (a = 2.711, c = 4.276 Å), and is 7.2 Å thick, with its lowest 50% of atoms held. It has narrow (0001) terraces, between steps of both close-packed sorts. In rev-vdW-DF2's tests of this slab with Cl, CO and an adatom, a finer k-mesh than the energies' moved an energy of adsorption by up to 0.01 eV (0.6%), a wider cell (where the site was the same) by 0.01 eV (0.6%), and more held layers by 0.13 eV (7.0%), where the percentages are of those energies' mean size.", "method": "Plane-wave PAW DFT in our DFT code. rev-vdW-DF2 made the structures and vibrations, from starts that learned potentials proposed, and r²SCAN+rVV10, optB88-vdW and RPBE are single points on those structures. optB88-vdW is close kin to rev-vdW-DF2, so their agreement shows little, and RPBE has no dispersion, so it binds large fragments too weakly. A star marks what is adsorbed. Each fragment is alone in its cell on a clean face, where a film that grows is crowded and rough. Energies are electronic, with no zero-point energy unless they say so. The slab is Ru80, with its lowest 40 atoms held, in a cell of 1.35 nm² by 22.5 Å, with a dipole correction. Its k-mesh is 2×2 shifted for structures and 3×3 for energies, which are extrapolated from a Gaussian smearing of 0.2 eV. Each energy had a search for lower electronic states. rev-vdW-DF2's also tested for a magnet, and the other methods have spin only where it found one. Wavenumbers are with the slab held still, so by the reduced mass the stretch of a bond to one of its atoms is too low, by up to about half where that atom is much the lighter. Reactants and products are each at their lowest found, and apart, from runs that aren't among those timed here. Atoms count as bonded within 1.22 times the sum of their covalent radii plus 0.1 Å, and hollows of different stacking aren't told apart.", "search": "The learned potential PET-MAD began 18 scans and 40 guesses with the bonds half made, and refined the lowest, which it also tried at 24 other places. Another learned potential climbed from 32 copies of the lowest tops. DFT tried 1 of the lowest paths, and a lower one may exist. Moves between sites and conformers are taken to be faster than the step. One calculator jumped between all these structures, which is the likely cause of any warning on its trajectory's energy.", "known_errors": ["Against 15 barriers of small molecules on Ru, Rh, Ir and NiAl, derived from measurements (three are those of functionals that match molecular beams, one of them RPBE), the mean absolute error was 0.41 eV (46% of the mean size) in rev-vdW-DF2, 0.50 (55%) in r²SCAN+rVV10, 0.35 (39%) in optB88-vdW and 0.16 (18%) in RPBE. On average rev-vdW-DF2 put the 7 from the gas 0.56 eV (77%) too low, the 5 splittings on the surface 0.29 eV (31%) too low and the 3 recombinations 0.28 eV (22%) too high. In rev-vdW-DF2, 29 differences between them of over 0.2 eV (0.87 on average) were 58% off, and 86% had the right sign. So rev-vdW-DF2 missed our pass mark (0.2 eV and 25%, with differences under 50% off and 85% right in sign). RPBE met it. Trends between faces are barely tested. No measured case had a halogen, a precursor or a large ligand, or was on Mo or a silicide.", "A random 162 steps were searched again on PET-MAD alone, about three times as hard and from another seed. In rev-vdW-DF2 its top was over 0.1 eV lower (about 14% of a typical barrier) in 24, and that much higher in 11. Only 10 of the lower ones were converged saddles that lead to the products, and those were at most 0.5 eV lower.", "As a test of the program alone, VASP made r²SCAN+rVV10 single points on the same structures for 1099 steps of smaller fragments without spin. Its barriers differed from our DFT code's by a mean 0.004 eV (0.6% of their mean size), and by at most 0.03."], "outcome": "The top is a saddle that was converged on DFT's forces, with a negative curvature along its mode. DFT relaxations from its two sides gave the structures before and after it. Those could stop at 0.05 eV/Å, so either may be a shelf and no true minimum.", "top_above_the_reactants_eV": {"rev-vdW-DF2": 0.48, "r²SCAN+rVV10": 0.53, "optB88-vdW": 0.46, "RPBE": 0.48, "range": "0.07 eV, 14% of their mean size (0.07 eV without RPBE)"}, "reaction_energy_eV": {"rev-vdW-DF2": -1.02, "r²SCAN+rVV10": -1.07, "optB88-vdW": -1.03, "RPBE": -1.12, "range": "0.10 eV, 9% of their mean size (0.05 eV without RPBE)", "signs": "agree"}, "rates": {"about": "By transition-state theory, at kT/h over the highest in free energy of the top and the two sides, with no tunnelling, diffusion or count of equivalent paths. Where two fragments meet, a constant is per site, and is to be multiplied by both coverages. The adsorbate's atoms vibrate harmonically on a rigid slab, with imaginary modes and those under 50 cm⁻¹ raised to that, which understates the entropy of what is loosely bound.", "°C": [200, 300, 400], "forward": {"rev-vdW-DF2_zero_point_change_to_the_top_eV": -0.02, "rev-vdW-DF2_prefactor_over_the_top_at_300_°C_per_s": "7.0e+12", "log10_rate_constant_per_s": {"rev-vdW-DF2": [7.9, 8.8, 9.5], "r²SCAN+rVV10": [7.3, 8.3, 9.0], "optB88-vdW": [8.1, 9.0, 9.6], "RPBE": [7.9, 8.8, 9.4], "range": [0.8, 0.7, 0.6], "range_without_RPBE": [0.8, 0.7, 0.6]}}, "backward": {"rev-vdW-DF2_zero_point_change_to_the_top_eV": -0.02, "rev-vdW-DF2_prefactor_over_the_top_at_300_°C_per_s": "5.2e+12", "log10_rate_constant_per_s": {"rev-vdW-DF2": [-3.0, -0.2, 1.7], "r²SCAN+rVV10": [-4.2, -1.2, 0.9], "optB88-vdW": [-2.9, -0.1, 1.8], "RPBE": [-4.1, -1.1, 0.9], "range": [1.3, 1.1, 0.9], "range_without_RPBE": [1.3, 1.1, 0.9]}}}, "in_rev-vdW-DF2": {"apart": {"HCO*": "C to 3 Ru; H to 1 Ru; O to 2 Ru", "CH*": "C to 4 Ru", "O*": "O to 2 Ru"}, "along_the_path": {"before": {"eV_against_the_top_on_the_structures_mesh": -0.48, "parting_C1–O3_Å": 1.37, "bonded": "C to 3 Ru; H to 1 Ru; O to 2 Ru"}, "top": {"eV_against_the_top_on_the_structures_mesh": 0.0, "parting_C1–O3_Å": 1.82, "bonded": "C to 3 Ru; O to 2 Ru"}, "after": {"eV_against_the_top_on_the_structures_mesh": -0.99, "parting_C1–O3_Å": 3.02, "bonded": "C to 3 Ru; O to 2 Ru"}}, "at_the_top": {"bonds_to_the_slab_Å": {"C1–Ru(s)": [2.03, 2.03, 2.16], "O3–Ru(s)": [1.99, 1.99]}, "own_bonds_Å": {"C1–H2": 1.12}, "bader_charge_e": -1.05, "bader_charges_e": {"C1": -0.34, "H2": 0.08, "O3": -0.79}, "work_function_eV": {"clean": 4.87, "with_it": 4.91}, "d_band_centre_of_the_bonded_atoms_when_clean_eV": -1.45, "largest_move_of_a_slab_atom_Å": 0.08, "wavenumbers_cm-1": "539i 282 331 401 465 513 663 902 2762", "structure_Å": "C1 0.00 0.00 0.02; H2 -0.56 -0.06 0.99; O3 1.55 0.17 0.96; Ru(s) 0.13 1.41 -1.43; Ru(s) 0.43 -1.36 -1.43; Ru(s) -2.02 -0.22 -0.70; Ru(s) 2.39 1.63 -0.09; Ru(s) 2.69 -1.08 -0.09"}}, "run_times": ["a search for a fragment's poses with the learned potential PET-MAD (83 atoms): 184 s on 16 vCPUs (AMD EPYC).", "a search for a step's saddles with the learned potential PET-MAD (83 atoms): 261 s on 16 vCPUs (AMD EPYC).", "rev-vdW-DF2 search for a saddle and its ends in our DFT code, with the learned potential PET-MAD choosing the steps (83 atoms): 878 s on 16 vCPUs (AMD EPYC).", "rev-vdW-DF2 relaxation of a slab in our DFT code (80 atoms): 45 s on 16 vCPUs (AMD EPYC).", "rev-vdW-DF2 single point on a slab in our DFT code, with a search for lower electronic states, 3 runs (80 to 83 atoms): 29 to 603 s each on 16 vCPUs (AMD EPYC, Intel Xeon).", "r²SCAN+rVV10 single point on a slab in our DFT code, with a search for lower electronic states, 2 runs (80 to 83 atoms): 156 to 301 s each on 16 vCPUs (AMD EPYC, Intel Xeon).", "optB88-vdW single point on a slab in our DFT code, with a search for lower electronic states, 2 runs (80 to 83 atoms): 54 to 153 s each on 16 vCPUs (AMD EPYC, Intel Xeon).", "RPBE single point on a slab in our DFT code, with a search for lower electronic states, 2 runs (80 to 83 atoms): 37 to 44 s each on 16 vCPUs (AMD EPYC).", "searches for saddles and their ends with a learned potential, and not DFT (83 atoms): 13 s on one shared H100.", "rev-vdW-DF2 force constants of an adsorbate by finite differences in our DFT code (83 atoms): 907 s on 16 vCPUs (Intel Xeon)."]}